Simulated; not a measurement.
{"formula": "Li3MnN2", "space_group": "Cmcm", "property": "Bader charges", "method": {"name": "r²SCAN, with Bader's analysis of the density", "program": "our DFT code", "known_error": "In our tests on over 100 crystals, our DFT code's and VASP's mean charges of an element differed by 0.01 e in the median, and by about 0.3 e at most, in perchlorates, where our DFT code's match a calculation with all the electrons."}, "notes": ["Sites are numbered by element in the order of the structure's list, and are given only where an element's atoms differ by 0.05 e or more.", "A range is over the atoms of one site, which the magnetic order or its distortion makes unlike.", "A Bader charge is not an oxidation state: in a salt it's usually smaller, and in an alloy it also counts how the atoms share the space.", "Our own script averages the atoms' charges, and gives any maximum of the density on a bond between two like atoms of a non-metal or metalloid to those atoms.", "Electrons between the atoms, as in an electride, count as an atom's unless the density has a maximum there.", "The remaining notes are on the crystal's structure and ground state.", "r²SCAN can give a metal moments that are too large, or that the real one lacks, and can choose the wrong order."], "caution": "The crystal's structure or ground state is in some doubt; see the notes after the results.", "values": {"mean_charges_e": {"Li": 0.87, "Mn": 0.84, "N": -1.72}, "charges_of_unlike_sites_e": {"N1": -1.7, "N2": {"from": -1.79, "to": -1.69}}, "mean_basin_volumes_Å3": {"Li": 3.3, "Mn": 16.5, "N": 18.6}}, "structure": {"cell": {"a": 6.966, "b": 6.247, "c": 5.861}, "sites": [["Li", "4c", 0, 0.2358, 0.25], ["Li", "8e", 0.302, 0, 0], ["Mn", "4c", 0, 0.8359, 0.25], ["N", "4a", 0, 0, 0], ["N", "4c", 0, 0.5654, 0.25]], "relaxed_in": "r²SCAN", "starting_structure": "a calculated one from the Alexandria database"}, "ground_state": {"method": "r²SCAN", "program": "our DFT code", "energy_above_hull_meV_per_atom": 87, "magnetic_order": "antiferromagnetic"}, "notes_on_the_results": {"notes": ["The remaining notes are on the crystal's structure and ground state.", "Another structure of this formula, one from the Materials Project in space group Ia-3, lies 40 meV per atom below the crystal.", "In its magnetic order, a distortion shifts atoms by up to 0.04 Å, which is averaged out in the structure that is given.", "Without a U, r²SCAN may turn an insulating nitride with moments into a metal: in our tests HSE06 opened a gap of over 0.3 eV in 12 of 40 such metals."]}, "run_times": {"this_property": ["Our DFT code, r²SCAN single point with Bader charges (48 atoms, 180 k-points, spin-polarised): 3.1 min on 16 vCPUs (Intel Xeon)."]}}